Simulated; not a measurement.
{"formula": "Zr5N2", "space_group": "C2/c", "property": "electric field gradients and quadrupole couplings", "method": {"name": "r²SCAN", "program": "dft", "known_error": "In our tests on 74 crystals, 83 quadrupole couplings of various elements lay typically 10% from the measured ones, and within 25% four times in five, though small ones can be far off."}, "notes": ["The gradients are for atoms at rest. Vzz is the tensor's principal value of largest size. A coupling is the size of eQVzz/h, for the isotope's tabulated quadrupole moment Q (Stone, IAEA, INDC(NDS)-0833, 2021). A site's number counts its element's sites in the structure's order."], "caution": "Some of these results are doubtful; see the notes after them.", "values": {"sites": {"Zr1": {"Vzz_1e21_V_per_m2": -6.57, "asymmetry": 0.02, "isotope": "91Zr", "quadrupole_coupling_size_MHz": 27.9, "highest_NQR_line_MHz": 8.38}, "Zr2": {"Vzz_1e21_V_per_m2": -10.9, "asymmetry": 0.67, "isotope": "91Zr", "quadrupole_coupling_size_MHz": 46.3, "highest_NQR_line_MHz": 13.0}, "Zr3": {"Vzz_1e21_V_per_m2": 9.74, "asymmetry": 0.83, "isotope": "91Zr", "quadrupole_coupling_size_MHz": 41.4, "highest_NQR_line_MHz": 11.3}, "N": {"Vzz_1e21_V_per_m2": 0.67, "asymmetry": 0.25, "Vzz_axis": "at 85° to its shortest bond (to Zr)", "isotope": "14N", "quadrupole_coupling_size_MHz": 0.329, "highest_NQR_line_MHz": 0.267}}}, "structure": {"cell": {"a": 14.502, "b": 5.528, "c": 6.243, "beta": 104.08}, "sites": [["Zr", "4e", 0, 0.0798, 0.25], ["Zr", "8f", 0.1029, 0.436, 0.9762], ["Zr", "8f", 0.2045, 0.0678, 0.6354], ["N", "8f", 0.1499, 0.2454, 0.3029]], "relaxed_in": "r²SCAN", "starting_structure": "a calculated one from the Alexandria database"}, "ground_state": {"method": "r²SCAN", "program": "dft", "energy_above_hull_meV_per_atom": 17, "magnetic_order": "none"}, "notes_on_the_results": {"notes": ["By Löwdin's projections, N's p orbital along the axis of Vzz holds 1.39 electrons, and the two across it 1.41 each on average. These counts move charge from anions to cations, so they compare only between sites with like neighbours, and to about 0.03 electron. In our tests an imbalance of under 0.2 electron followed the gradient poorly.", "At Zr1, Zr2 and Zr3, a coarser mesh of k-points may change the gradient by up to a quarter, or by 0.04 × 10²¹ V/m² where it is small.", "Where the asymmetry is near 1, Vzz's sign and axis say little."]}, "run_times": {"this_property": ["r²SCAN single point with electric field gradients, 2 runs (14 atoms): 9 s (360 k-points) and 18 s (800 k-points) on 16 vCPUs (AMD EPYC).", "r²SCAN single point (14 atoms, 360 k-points): 14 s on 16 vCPUs (AMD EPYC).", "Together these used 11 vCPU-minutes."]}}